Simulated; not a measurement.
{"formula": "PbS", "space_group": "Fm-3m", "property": "point defect", "of": {"defect": "interstitial Pb"}, "method": {"name": "HSE06 supercell at one k-point, with the atoms relaxed from where r²SCAN+rVV10 left them after a search in PBEsol, and corrected for its size, with r²SCAN+rVV10's changes of energy in a larger supercell of 128 atoms", "program": "VASP 6.6.1, with our DFT code for the band gap and the permittivities, and pydefect 0.10.1 for the correction", "known_error": "This sort of defect wasn't checked systematically, but donors' levels deeper than 0.1 eV were 0.3 eV from measured ones on average, and anion vacancies' 0.5 eV; those tests had no larger supercell and no relaxation in the hybrid."}, "notes": ["Only the nearest neighbours are listed, so longer bonds may be left out.", "A shallow level's depth isn't the hybrid's own, since the model takes its mass and permittivity from the study in r²SCAN.", "The remaining notes are on the crystal's structure and ground state.", "The ground state's two gaps alone don't show whether spin–orbit coupling has inverted the bands.", "Without spin–orbit coupling, the gap in r²SCAN+rVV10 of a compound of Pb, Bi or Po can be far wider than the real one, as it is in PbTe and Bi₂Te₃.", "With spin–orbit coupling a gap in r²SCAN+rVV10 is usually too narrow, unless the bands are inverted, so it needn't be nearer the real one than the gap without."], "caution": "Some of these results are doubtful; see the notes after them.", "values": {"host_band_gap_eV": 0.81, "stable_charges": [2, 1, 0], "further_charges_may_be_stable": true, "transition_levels": [{"charges": "+2/+1", "above_valence_band_eV": 0.81, "below_conduction_band_eV": 0.0, "kind": "shallow donor"}, {"charges": "+1/0", "above_valence_band_eV": 0.81, "below_conduction_band_eV": 0.0, "kind": "shallow donor"}]}, "structure": {"cell": {"a": 5.941}, "sites": [["Pb", "4a", 0, 0, 0], ["S", "4b", 0.5, 0.5, 0.5]], "relaxed_in": "r²SCAN+rVV10", "starting_structure": "a measured one from the Crystallography Open Database"}, "ground_state": {"method": "r²SCAN+rVV10", "program": "our DFT code", "energy_above_hull_meV_per_atom": 0, "magnetic_order": "none"}, "notes_on_the_results": {"notes": ["Charges from +4 to 0 were calculated, in a supercell of 54 atoms whose images lie 12.6 Å apart. There, at one mean-value k-point, away from Γ, VASP relaxed six defect structures with PBEsol, and then, with r²SCAN+rVV10, the best at each charge that the defect held. A relaxation stops, often at its first step in the second functional, once it is predicted to gain under 4 meV more in the first or 8 meV in the second, and that gain is counted. One that runs out of steps may have up to 50 meV left. The size correction (after Kumagai and Oba) uses a static permittivity of over 200.", "VASP then relaxed the perfect cell and three of the defect's structures in HSE06, on the same lattice but without dispersion forces. The perfect cell's atoms hardly moved. The valence-band top is the perfect cell's highest level, moved by r²SCAN's step from its k-point to the true top, and the gap of 0.8 eV is HSE06's by our DFT code. These values leave out spin–orbit coupling, which narrows the ground state's gap by 0.48 eV.", "With r²SCAN+rVV10, VASP also relaxed the states that are stable or nearly so in a larger supercell, of 128 atoms whose images lie 16.8 Å apart, and corrected them likewise. That changed their energies by −0.07 eV at +2, +0.03 eV at +1 and +0.23 eV at 0. HSE06 wasn't run in that cell, and its energies at those charges are given the same changes. A still larger cell might move a level by up to as much again, either way.", "As the Fermi level rises through the gap, the defect's charge goes from +2 to +1, then 0. (+2/+1) is shallow: no deeper state of its electron was found, and a hydrogen-like model with a calculated band mass of 0.19 free-electron masses binds it by under 0.01 eV. (+1/0) is shallow: no deeper state of its electron was found, and a hydrogen-like model with a calculated band mass of 0.19 free-electron masses binds it by under 0.01 eV. No negative state was found to be stable in the gap.", "Counting from the valence-band top, the study from r²SCAN+rVV10's energies, in the same gap, has (+2/0) at 0.74 eV.", "At a charge of +2, it has 4 S at 2.79 to 2.90 Å and 4 Pb at 3.02 to 3.12 Å.", "At a charge of 0 it can rearrange, but the best such structure that was found misses being stable by 0.01 eV where it comes nearest: it has 3 S at 2.76 to 2.80 Å and 4 Pb at 2.95 to 3.28 Å, and one Pb atom has moved 1.5 Å away from it.", "The defect's own relaxation in HSE06 gained 0.02 eV at +2, 0.12 eV at +1 and 0.02 eV at 0.", "No run was made at a negative charge, since the search stops where PBEsol shows no level of the defect's own for more electrons, so such a state isn't ruled out."]}, "run_times": {"this_property": ["Our DFT code, r²SCAN single point, 2 runs (2 atoms): 3 s (6×6×6 k-mesh) and 3 s (9×9×9 k-mesh) on 4 vCPUs.", "Our DFT code, r²SCAN single point with band energies, 3 runs (2 atoms): from 2 s (432 k-points, bands at 12 k-points) to 4 s (7×7×7 k-mesh, bands at 4 k-points) on 4 vCPUs (AMD EPYC), summing to 10 s.", "Our DFT code, HSE06 single point with band energies (2 atoms, 7×7×7 k-mesh, bands at 1 k-point): 10 s on 16 vCPUs (AMD EPYC).", "Our DFT code, r²SCAN DFPT Γ-point phonons, permittivity and Born charges with their ground state (2 atoms, 9×9×9 k-mesh, 9×9×9 k-mesh for the density and further k-points of its own for the field's response): 24 s on 4 vCPUs (AMD EPYC).", "Our DFT code, r²SCAN DFPT Γ-point phonons with their ground state (2 atoms, 14×14×14 k-mesh): 8 s on 16 vCPUs (AMD EPYC).", "pydefect, finite-size charge corrections, 11 runs: 1 to 2 s each on 4 vCPUs, summing to 20 s.", "Its runs, timed or not, include those on the perfect crystal, and the semilocal search for the defect's structures."]}}